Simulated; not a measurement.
{"formula": "ScNb5Ru6", "space_group": "P2/m", "property": "Bader charges", "method": {"name": "r²SCAN, with Bader's analysis of the density", "program": "our DFT code", "known_error": "In our tests on over 100 crystals, our DFT code's and VASP's mean charges of an element differed by 0.01 e in the median, and by about 0.3 e at most, in perchlorates, where our DFT code's match a calculation with all the electrons."}, "notes": ["Sites are numbered by element in the order of the structure's list, and are given only where an element's atoms differ by 0.05 e or more.", "A Bader charge is not an oxidation state: in a salt it's usually smaller, and in an alloy it also counts how the atoms share the space.", "Our own script averages the atoms' charges, and gives any maximum of the density on a bond between two like atoms of a non-metal or metalloid to those atoms.", "Electrons between the atoms, as in an electride, count as an atom's unless the density has a maximum there."], "structure": {"cell": {"a": 4.483, "b": 6.187, "c": 7.08, "beta": 105.15}, "sites": [["Sc", "1a", 0, 0, 0], ["Nb", "1b", 0, 0.5, 0], ["Nb", "2m", 0.3511, 0, 0.6605], ["Nb", "2n", 0.3486, 0.5, 0.6567], ["Ru", "2j", 0.5, 0.2537, 0], ["Ru", "4o", 0.1363, 0.251, 0.3201]], "relaxed_in": "r²SCAN", "starting_structure": "a calculated one from the Alexandria database"}, "values": {"mean_charges_e": {"Sc": 1.52, "Nb": 1.12, "Ru": -1.19}, "charges_of_unlike_sites_e": {"Nb1": 1.2, "Nb2": 1.08, "Nb3": 1.13}, "mean_basin_volumes_Å3": {"Sc": 9.2, "Nb": 13.5, "Ru": 18.8}}, "ground_state": {"method": "r²SCAN", "program": "our DFT code", "energy_above_hull_meV_per_atom": 51, "magnetic_order": "none"}, "run_times": {"this_property": ["Our DFT code, r²SCAN single point with Bader charges (12 atoms, 480 k-points): 23 s on 16 vCPUs (AMD EPYC)."]}}